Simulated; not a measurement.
{"reaction": "SiMe2(OMe)2 → SiMe2(OMe) + OMe", "what": "Loss of OMe from dimethoxydimethylsilane as a radical, in the gas", "ligands": {"Me": "methyl", "OMe": "methoxo"}, "about": "Each species is calculated as one uncharged molecule in vacuum, in its lowest form found, whatever its form in a real solid, liquid or vapour. Molecules are chosen to fill series, and some have never been made.", "series": ["Loss of OMe from MMe2(OMe)2 as a radical, in the gas", "Loss of X from SiMe2X2 as a radical, in the gas", "Loss of OMe from Si(OMe)ₙMe₄₋ₙ as a radical, in the gas"], "method": {"program": "The DFT code, in Gaussian basis sets, with all electrons and scalar relativity (X2C).", "structures": "Shapes, conformers and spins were searched with the learned potential OrbMol-v2. The lowest few of each spin were then relaxed in PBE0-D3(BJ), which also gave the harmonic vibrations. That used x2c-TZVPPall on C and H, and the energies' basis on other atoms.", "energies": "Single points on those structures, each with a search for lower electronic states, in x2c-TZVPPall (quadruple zeta from K on) with added diffuse functions, and with no counterpoise correction. Open shells are unrestricted, and so is a singlet where that lowers it. Each species has the spin that is lowest in ωB97M-V, which is the main method. ωB97M(2) is a double hybrid.", "CCSD(T)": "On restricted Hartree–Fock orbitals, in x2c-TZVPPall, plus MP2's change on going to x2c-QZVPPall with added diffuse functions. Hf to Hg instead have cc-pwCVTZ-PP and cc-pwCVQZ-PP, with core potentials. The valence is correlated, with any shells just under it, and the rest is frozen. It isn't extrapolated to a complete basis.", "thermal_terms": "An ideal gas at 1 bar, of rigid rotors with PBE0-D3(BJ)'s unscaled harmonic vibrations. The entropy of modes under about 100 cm⁻¹ is damped by Grimme's formula. Only one conformer counts, so entropies and free energies of floppy molecules are rough. All the methods share these terms, and the spin–orbit shift.", "charges_and_bond_orders": "Intrinsic charges and spin populations come from the DFT code's own form of intrinsic atomic orbitals, and bond orders are Wiberg–Mayer indices in similar orbitals.", "spin_orbit_coupling": "Only degenerate radicals' first-order lowering is counted, from their PBE0 orbitals, or for a free atom from the DFT code's built-in PBE atom."}, "check_against_measurements": "This reaction counts as unchecked, as the check had too few cases like it. On 36 measured main-group bond enthalpies (nearly all to H, halogens or alkyls, and none of them to Ga or In), ωB97M-V is off by a mean of 10 kJ/mol (3.1%), and passes the marks that were set beforehand.", "check_of_the_search": "Of 139 random reactions that were searched again, with 2.5 times the effort and other random starts, 0 of 263 species and 2 of 32 saddles came out over 4 kJ/mol lower. The largest fall in a barrier was 41 kJ/mol (13%). The reaction enthalpies moved by a mean of 0.1 kJ/mol (0.04%). That leaves out 1 whose repeat hadn't ended.", "products_less_reactants": {"enthalpy_at_298_K_kJ_per_mol": {"ωB97M-V": 506.5, "PBE0-D3(BJ)": 472.9, "r²SCAN-D4": 469.4, "ωB97M(2)": 508.0, "CCSD(T)": 510.4}, "agreement": "The 5 values agree on its sign. They span 41 kJ/mol, or 8% of ωB97M-V's.", "its_parts_kJ_per_mol": {"ωB97M-V electronic energy": 523.7, "spin–orbit shift": -0.8, "PBE0-D3(BJ) zero-point energy": -19.3, "heating to 298 K": 2.8}, "PBE0-D3(BJ)_entropy_at_298_K_J_per_mol_K": 182, "ωB97M-V_Gibbs_energy_at_1_bar_kJ_per_mol": {"298 K": 452, "500 K": 414, "700 K": 376}, "D3(BJ)_dispersion's_part_of_PBE0's_value_kJ_per_mol": 9.4}, "the_broken_bond_in_PBE0-D3(BJ)": {"ligand": "OMe", "distances_Å": {"Si–O": 1.648}, "bond_order": 0.77, "relaxed_force_constant_N_per_m": 445, "ligand's_intrinsic_charge_e": -0.47, "ligand's_Bader_charge_e": -0.83, "electronic_energy_to_part_the_unrelaxed_fragments_kJ_per_mol": 496, "their_relaxation_afterwards_kJ_per_mol": {"the rest": -1, "the ligand": -5}}, "ceilings_on_the_rate": {"method": "A rough ceiling, as no path was searched: the equilibrium constant, times the rate at which the two products would rejoin if every collision of hard spheres 5 Å across did so, and at most kT/h. A barrier to rejoining, a change of spin or the need to line up makes the real rate lower, perhaps by powers of ten. It's the forward rate alone, in the high-pressure limit, so a small molecule at a reactor's pressure can be far slower, and a surface far faster. The rates aren't checked against measurements, and an error of 10 kJ/mol changes one 8-fold at 300 °C. The methods share their entropies, whose error can be tenfold too, and isn't in the spread.", "200 °C": {"log10_of_the_rate_per_s": {"ωB97M-V": -36.3, "PBE0-D3(BJ)": -32.6, "r²SCAN-D4": -32.2, "ωB97M(2)": -36.5, "CCSD(T)": -36.8}, "spread_across_methods_in_powers_of_ten": 4.5, "in_ωB97M-V": {"set_by": "the products' parting", "ΔH_kJ_per_mol": 506, "log10_of_the_prefactor_of_exp(−ΔH/RT)_per_s": 19.5}}, "300 °C": {"log10_of_the_rate_per_s": {"ωB97M-V": -26.6, "PBE0-D3(BJ)": -23.5, "r²SCAN-D4": -23.2, "ωB97M(2)": -26.7, "CCSD(T)": -26.9}, "spread_across_methods_in_powers_of_ten": 3.7, "in_ωB97M-V": {"set_by": "the products' parting", "ΔH_kJ_per_mol": 505, "log10_of_the_prefactor_of_exp(−ΔH/RT)_per_s": 19.5}}, "400 °C": {"log10_of_the_rate_per_s": {"ωB97M-V": -19.7, "PBE0-D3(BJ)": -17.1, "r²SCAN-D4": -16.8, "ωB97M(2)": -19.8, "CCSD(T)": -20.0}, "spread_across_methods_in_powers_of_ten": 3.2, "in_ωB97M-V": {"set_by": "the products' parting", "ΔH_kJ_per_mol": 504, "log10_of_the_prefactor_of_exp(−ΔH/RT)_per_s": 19.4}}}, "species": [{"species": "SiMe2(OMe)2", "name": "dimethoxydimethylsilane", "formula": "C4H12O2Si", "spin": "singlet", "starts_relaxed": {"by the learned potential": 32, "by DFT, until clearly higher": 1}, "in_PBE0-D3(BJ)": {"bonds_to_the_centre": [{"ligand": "Me", "count": 2, "distances_Å": {"Si–C": 1.856}, "bond_order": 0.85, "relaxed_force_constant_N_per_m": 302, "ligand's_intrinsic_charge_e": -0.31}, {"ligand": "OMe", "count": 2, "distances_Å": {"Si–O": 1.648}, "bond_order": 0.77, "relaxed_force_constant_N_per_m": 445, "ligand's_intrinsic_charge_e": -0.47}], "angles_degrees": {"C–Si–C": [114], "C–Si–O": [105, 112], "O–Si–O": [110]}, "centre's_charge_e": {"intrinsic": 1.55, "Bader": 3.07}, "dipole_moment_D": 0.25, "highest_filled_level_eV": -7.86, "orbital_gap_eV": 7.67, "zero_point_energy_kJ_per_mol": 418.0, "entropy_at_298_K_J_per_mol_K": 431, "strongest_harmonic_infrared_bands_[cm⁻¹,km/mol]": [[815, 130], [868, 127], [879, 180], [1143, 405], [1213, 152]], "atoms_Å": "Si 0.000 0.000 0.000; C 1.191 1.265 -0.651; H 1.466 1.048 -1.685; H 2.103 1.279 -0.051; H 0.757 2.267 -0.615; C 0.663 -1.733 -0.014; H 1.563 -1.812 0.599; H -0.076 -2.438 0.371; H 0.915 -2.040 -1.031; C -2.187 1.055 -1.149; O -1.375 -0.069 -0.906; H -1.691 1.773 -1.809; H -3.104 0.719 -1.636; H -2.456 1.569 -0.220; C -1.238 -0.191 2.376; O -0.358 0.506 1.527; H -0.808 -1.143 2.705; H -2.196 -0.396 1.887; H -1.425 0.423 3.258"}}, {"species": "SiMe2(OMe)", "name": "methoxodimethylsilicon", "formula": "C3H9OSi", "spin": "doublet", "⟨S²⟩_in_ωB97M-V": 0.751, "starts_relaxed": {"by the learned potential": 24, "by DFT, until clearly higher": 1}, "in_PBE0-D3(BJ)": {"bonds_to_the_centre": [{"ligand": "Me", "count": 1, "distances_Å": {"Si–C": 1.867}, "bond_order": 0.93, "relaxed_force_constant_N_per_m": 281, "ligand's_intrinsic_charge_e": -0.28}, {"ligand": "Me", "count": 1, "distances_Å": {"Si–C": 1.878}, "bond_order": 0.9, "relaxed_force_constant_N_per_m": 265, "ligand's_intrinsic_charge_e": -0.3}, {"ligand": "OMe", "count": 1, "distances_Å": {"Si–O": 1.655}, "bond_order": 0.84, "relaxed_force_constant_N_per_m": 432, "ligand's_intrinsic_charge_e": -0.45}], "angles_degrees": {"C–Si–C": [112], "C–Si–O": [105, 111]}, "centre's_charge_e": {"intrinsic": 1.02, "Bader": 2.2}, "centre's_intrinsic_spin_population": 0.8, "dipole_moment_D": 1.0, "highest_filled_level_eV": -5.19, "orbital_gap_eV": 3.66, "zero_point_energy_kJ_per_mol": 303.2, "entropy_at_298_K_J_per_mol_K": 380, "strongest_harmonic_infrared_bands_[cm⁻¹,km/mol]": [[829, 72], [858, 78], [1146, 210], [1210, 82], [3013, 71]], "atoms_Å": "Si 0.000 0.000 0.000; C 0.355 -0.674 1.705; H -0.333 -1.481 1.956; H 1.374 -1.060 1.762; H 0.242 0.118 2.452; C 1.149 1.419 -0.440; H 1.040 2.233 0.285; H 0.946 1.815 -1.436; H 2.187 1.080 -0.421; C -2.214 1.197 -0.998; O -1.571 0.516 0.051; H -3.249 1.378 -0.705; H -1.740 2.163 -1.202; H -2.214 0.608 -1.921"}}, {"species": "OMe", "name": "methoxyl radical", "formula": "CH3O", "smiles": "C[O]", "spin": "doublet", "⟨S²⟩_in_ωB97M-V": 0.754}], "run_times": ["search over shapes, conformers and spins, with the learned potential OrbMol-v2, 3 runs (5 to 19 atoms): 16 to 43 s each on 4 vCPUs (AMD EPYC).", "PBE0-D3(BJ) relaxations and vibrations, in the DFT code (19 atoms): 35 s on 8 vCPUs (AMD EPYC).", "single points in four functionals, with PBE0's charges and bond orders, in the DFT code (19 atoms): 46 s on 8 vCPUs (AMD EPYC).", "PBE0-D3(BJ) relaxations and vibrations, in the DFT code, 2 runs (5 to 14 atoms): 26 to 53 s each on 4 vCPUs (AMD EPYC).", "single points in four functionals, with PBE0's charges and bond orders, in the DFT code, 2 runs (5 to 14 atoms): 17 to 58 s each on 4 vCPUs (AMD EPYC).", "CCSD(T) in a triple-zeta basis, and MP2 in a quadruple-zeta one, in the DFT code, 2 runs (14 to 19 atoms): 111 to 200 s each on 16 vCPUs (AMD EPYC).", "CCSD(T) in a triple-zeta basis, and MP2 in a quadruple-zeta one, in the DFT code (5 atoms): 16 s on 4 vCPUs (AMD EPYC).", "PBE0-D3(BJ) single points of the two unrelaxed fragments, in the DFT code (14 atoms): 7 s on 4 vCPUs (AMD EPYC)."]}